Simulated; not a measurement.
{"material": "amorphous Nb₀.₆Ba₀.₄O₁.₃₈N₀.₃₅ on InGaSb₂", "family": "amorphous insulators on silicon, germanium and other cubic channels", "design": {"channel": "InGaSb2", "host": "Nb", "guest": "Ba", "share": 0.4, "nitrogen": 0.2}, "what": "one periodic stack of amorphous Nb₀.₆Ba₀.₄O₁.₃₈N₀.₃₅ and InGaSb₂(001), with two interfaces", "formula": "Ba23Ga24In24Nb35N23O88Sb40", "method": "A stack is periodic, with two abrupt interfaces on InGaSb₂(001), and has no native oxide, interlayer, hydrogen or fixed charge. Both of the channel's faces end in Ga and In. The insulator has just enough extra anions to take the electrons of the faces' cut bonds. The channel is an unstrained, ordered cell of eight atoms, and not a random alloy. The insulator was melted and quenched between the faces by the learned potential PET-MAD, with every mass set to 25 u, under restraints that keep the channel whole, its back bonds free of anions, the anions apart and the film unpolarised. Then r²SCAN relaxed it for up to about eight steps at one k-point, with the channel's inner planes held, and lined up the two sides by the potentials at their atoms. The insulator's edges are medians over 6 cells of the glass alone, which PET-MAD quenched and r²SCAN relaxed. They are from PBE0 with 1/ε∞ of exact exchange, in one snapshot of PET-MAD's zero-point and 300 K vibrations. The channel's edges are HSE06's at r²SCAN's lattice, with the valence edge raised as spin–orbit coupling raises r²SCAN's. The code is our DFT code, but for the channel's lattice and spin–orbit shift and the glass's ε∞, which are VASP's.", "check_against_measurements": {"summary": "This method failed its check, against internal photoemission from one group on 12 channels and photoemission from seven groups on silicon. Between channels, a change in the insulator's conduction edge over the channel's valence edge was 0.68 eV off (root mean square), where 0.5 was allowed and predicting no change gives 0.70. A change of insulator was 0.69 eV off for electrons, against 0.64, and 0.87 for holes, against 0.92. Without silica, both were about twice as far off as predicting no change. Against internal photoemission, the conduction edges of insulators other than silica lay 0.5 eV too low on silicon, on average, and 0.5 eV too high on germanium. Barriers for holes were 0.7 eV too high on average, and Al₂O₃'s and HfO₂'s on silicon 0.9 to 2.3 eV too high. Nine of the alloy channels weren't compared, SiGe among them. The channel's gap, which the barrier for electrons subtracts, is unchecked, as are the density, the permittivity and the bonds.", "properties": {}}, "caveats": ["The potential feels no long-range field, and it sets where the ions near the interface end up, and so the interface's dipole. Melting eight pairs again in r²SCAN moved their mean barriers by up to 0.7 eV, and the standard errors leave that out.", "A stack has a gap if r²SCAN gives it over 0.3 eV at its one k-point. The others are averaged in, and the mean is unsound if they are the majority.", "By our own rule, a cell is partly crystallised if its cations' strongest Bragg peak is over half a perfect crystal's. Glassy ones have 0.15 to 0.4 of it, and some lie between.", "The hybrid's gaps of these glasses can miss those of real films by about 2 eV either way. Silica's is 9.9 eV against a measured 8.9 (Afanas'ev and Stesmans, 2000)."], "caution": "Some of these results are doubtful; see the notes after them.", "this_stack": {"electron_barrier_ev": 1.923, "hole_barrier_ev": 2.618, "r2scan_gap_at_one_k_point_ev": 1.008}, "mean_of_all_stacks": {"electron_barrier_ev": 1.633, "hole_barrier_ev": 2.907, "percent_with_a_gap": 90.0}, "partly_crystallised": false, "strongest_bragg_peak_of_the_cations": 0.176, "mean_atom_of_the_channel_faces": {"bonds_to_insulator_anions": 2.0, "bonds_to_insulator_cations": 0.062, "bonds_along_the_face": 0.0, "share_with_under_four_bonds": 0.062}, "largest_force_left_ev_angstrom": 0.405, "quench_ps": 13.8, "structure_from_learned_potential": {"lattice_angstrom": [[12.697, 0.0, 0.0], [0.0, 12.697, 0.0], [0.0, 0.0, 38.097]], "sites_fractional": [["Ga", 1.0, 0.9852, 0.4094], ["In", 0.1849, 0.2035, 0.4197], ["Ga", 0.0044, 0.5642, 0.419], ["In", 0.2237, 0.7197, 0.4331], ["Ga", 0.4931, 0.0657, 0.4291], ["In", 0.7536, 0.1937, 0.4299], ["Ga", 0.551, 0.5072, 0.3992], ["In", 0.8007, 0.8033, 0.4146], ["Sb", 0.1021, 0.381, 0.381], ["Sb", 0.3691, 0.1363, 0.378], ["Sb", 0.1342, 0.8582, 0.3766], ["Sb", 0.3864, 0.6276, 0.3804], ["Sb", 0.6407, 0.3419, 0.3743], ["Sb", 0.881, 0.1227, 0.373], ["Sb", 0.6062, 0.8839, 0.3848], ["Sb", 0.8841, 0.6441, 0.3699], ["Ga", 0.0012, 0.2559, 0.3348], ["In", 0.2514, 0.9979, 0.3345], ["Ga", 0.0099, 0.7582, 0.3313], ["In", 0.2495, 0.4948, 0.3375], ["Ga", 0.4982, 0.2507, 0.3333], ["In", 0.7399, 0.9937, 0.3355], ["Ga", 0.5064, 0.7539, 0.3368], ["In", 0.7492, 0.4975, 0.3335], ["Sb", 0.1164, 0.125, 0.2916], ["Sb", 0.3836, 0.375, 0.2916], ["Sb", 0.1164, 0.625, 0.2916], ["Sb", 0.3836, 0.875, 0.2916], ["Sb", 0.6164, 0.125, 0.2916], ["Sb", 0.8836, 0.375, 0.2916], ["Sb", 0.6164, 0.625, 0.2916], ["Sb", 0.8836, 0.875, 0.2916], ["Ga", 0.0, 0.0, 0.25], ["In", 0.25, 0.25, 0.25], ["Ga", 0.0, 0.5, 0.25], ["In", 0.25, 0.75, 0.25], ["Ga", 0.5, 0.0, 0.25], ["In", 0.75, 0.25, 0.25], ["Ga", 0.5, 0.5, 0.25], ["In", 0.75, 0.75, 0.25], ["Sb", 0.1164, 0.375, 0.2083], ["Sb", 0.3836, 0.125, 0.2083], ["Sb", 0.1164, 0.875, 0.2083], ["Sb", 0.3836, 0.625, 0.2083], ["Sb", 0.6164, 0.375, 0.2083], ["Sb", 0.8836, 0.125, 0.2083], ["Sb", 0.6164, 0.875, 0.2083], ["Sb", 0.8836, 0.625, 0.2083], ["Ga", 0.0, 0.25, 0.1666], ["In", 0.25, 0.0, 0.1666], ["Ga", 0.0, 0.75, 0.1666], ["In", 0.25, 0.5, 0.1666], ["Ga", 0.5, 0.25, 0.1666], ["In", 0.75, 0.0, 0.1666], ["Ga", 0.5, 0.75, 0.1666], ["In", 0.75, 0.5, 0.1666], ["Sb", 0.1164, 0.125, 0.125], ["Sb", 0.3836, 0.375, 0.125], ["Sb", 0.1164, 0.625, 0.125], ["Sb", 0.3836, 0.875, 0.125], ["Sb", 0.6164, 0.125, 0.125], ["Sb", 0.8836, 0.375, 0.125], ["Sb", 0.6164, 0.625, 0.125], ["Sb", 0.8836, 0.875, 0.125], ["Ga", 0.0013, 0.001, 0.0848], ["In", 0.2537, 0.249, 0.0823], ["Ga", 0.0004, 0.5009, 0.0847], ["In", 0.252, 0.7466, 0.0837], ["Ga", 0.5037, 0.9972, 0.0828], ["In", 0.7485, 0.2513, 0.0829], ["Ga", 0.5, 0.5031, 0.0816], ["In", 0.7483, 0.7492, 0.0814], ["Sb", 0.1216, 0.3844, 0.0439], ["Sb", 0.3992, 0.1306, 0.041], ["Sb", 0.1191, 0.8779, 0.0438], ["Sb", 0.3903, 0.6384, 0.0395], ["Sb", 0.6225, 0.3789, 0.0393], ["Sb", 0.8878, 0.1237, 0.0441], ["Sb", 0.6123, 0.8727, 0.0384], ["Sb", 0.883, 0.6146, 0.0416], ["Ga", 0.0017, 0.2566, 0.0067], ["In", 0.2803, 0.9796, 0.0064], ["Ga", 0.9895, 0.7592, 0.0069], ["In", 0.2621, 0.5024, 0.0018], ["Ga", 0.5494, 0.2224, 0.9996], ["In", 0.7405, 0.017, 0.003], ["Ga", 0.4807, 0.7755, 0.9915], ["In", 0.7869, 0.4611, 0.9967], ["N", 0.0987, 0.0229, 0.5807], ["Ba", 0.1759, 0.7531, 0.5804], ["Nb", 0.969, 0.5308, 0.5645], ["N", 0.4306, 0.1197, 0.471], ["N", 0.0076, 0.2844, 0.7395], ["Nb", 0.9611, 0.3722, 0.9325], ["Nb", 0.6328, 0.9178, 0.6715], ["Ba", 0.2914, 0.9763, 0.7834], ["N", 0.5219, 0.6896, 0.9555], ["O", 0.4656, 0.1246, 0.6774], ["O", 0.0626, 0.7131, 0.967], ["Nb", 0.0999, 0.6179, 0.9329], ["O", 0.3138, 0.0078, 0.8828], ["Nb", 0.99, 0.1032, 0.4809], ["Nb", 0.2196, 0.6907, 0.7557], ["N", 0.0647, 0.9629, 0.778], ["Ba", 0.6807, 0.981, 0.5078], ["O", 0.2464, 0.0196, 0.9524], ["Ba", 0.0998, 0.4407, 0.487], ["O", 0.9557, 0.723, 0.6864], ["O", 0.6446, 0.431, 0.5562], ["Ba", 0.7884, 0.3058, 0.5262], ["Nb", 0.3564, 0.9346, 0.9251], ["N", 0.9009, 0.4987, 0.4484], ["Ba", 0.4828, 0.7284, 0.7923], ["O", 0.3502, 0.8063, 0.552], ["O", 0.664, 0.1495, 0.9863], ["O", 0.4367, 0.5427, 0.8195], ["Nb", 0.4603, 0.015, 0.8572], ["O", 0.3908, 0.8863, 0.9767], ["Nb", 0.6903, 0.567, 0.551], ["Nb", 0.42, 0.2404, 0.7914], ["Ba", 0.5259, 0.7858, 0.5829], ["Nb", 0.3421, 0.8798, 0.5091], ["O", 0.0807, 0.299, 0.925], ["Ba", 0.6767, 0.148, 0.9164], ["O", 0.4925, 0.9674, 0.9091], ["O", 0.0872, 0.1632, 0.5118], ["O", 0.6723, 0.3063, 0.4656], ["Ba", 0.1613, 0.2247, 0.6191], ["N", 0.8421, 0.6009, 0.5597], ["O", 0.1338, 0.3713, 0.7948], ["Ba", 0.2046, 0.3745, 0.7232], ["O", 0.664, 0.8346, 0.7941], ["N", 0.2468, 0.5531, 0.7718], ["O", 0.6761, 0.4691, 0.7483], ["O", 0.9817, 0.3874, 0.8451], ["O", 0.8531, 0.9463, 0.8093], ["O", 0.9636, 0.8216, 0.5755], ["N", 0.6755, 0.0394, 0.6497], ["O", 0.7706, 0.606, 0.8034], ["Nb", 0.3895, 0.3229, 0.9388], ["N", 0.103, 0.6215, 0.4498], ["Nb", 0.5611, 0.2165, 0.4814], ["Nb", 0.3793, 0.856, 0.7053], ["Nb", 0.6975, 0.0614, 0.599], ["O", 0.8675, 0.7937, 0.7539], ["Ba", 0.4973, 0.2993, 0.5702], ["Nb", 0.9738, 0.6299, 0.7218], ["O", 0.2394, 0.4898, 0.8478], ["O", 0.3667, 0.3222, 0.8311], ["Nb", 0.1664, 0.151, 0.9379], ["O", 0.959, 0.5037, 0.7728], ["Nb", 0.8308, 0.8583, 0.9387], ["O", 0.638, 0.5604, 0.4334], ["Nb", 0.3189, 0.4657, 0.8072], ["O", 0.2505, 0.2064, 0.6828], ["O", 0.9747, 0.0778, 0.7202], ["Ba", 0.7252, 0.1288, 0.8043], ["O", 0.4859, 0.8777, 0.6686], ["O", 0.5812, 0.6069, 0.8875], ["Nb", 0.6604, 0.5733, 0.7117], ["Nb", 0.3464, 0.1163, 0.7026], ["O", 0.7976, 0.2419, 0.701], ["O", 0.857, 0.3086, 0.9048], ["O", 0.6106, 0.974, 0.5731], ["Ba", 0.1094, 0.8927, 0.8781], ["O", 0.7146, 0.53, 0.9541], ["N", 0.9166, 0.3541, 0.9791], ["O", 0.1288, 0.6799, 0.8914], ["O", 0.2764, 0.0349, 0.5107], ["O", 0.9608, 0.9351, 0.6396], ["O", 0.6578, 0.2025, 0.5982], ["N", 0.0709, 0.0886, 0.4383], ["O", 0.91, 0.9042, 0.4378], ["Nb", 0.9591, 0.9594, 0.592], ["Ba", 0.5673, 0.4192, 0.8531], ["O", 0.9896, 0.5205, 0.9244], ["Nb", 0.7177, 0.8164, 0.7507], ["Nb", 0.8052, 0.5029, 0.774], ["O", 0.6031, 0.6663, 0.5298], ["O", 0.1851, 0.4178, 0.6454], ["Ba", 0.066, 0.9017, 0.694], ["O", 0.3632, 0.3616, 0.7672], ["Ba", 0.6246, 0.2475, 0.666], ["O", 0.446, 0.8768, 0.7468], ["N", 0.7346, 0.7595, 0.9223], ["O", 0.5589, 0.2583, 0.7948], ["N", 0.2927, 0.7358, 0.7146], ["Ba", 0.9877, 0.7718, 0.497], ["O", 0.6892, 0.8146, 0.6457], ["O", 0.0998, 0.0953, 0.9002], ["Nb", 0.3238, 0.1922, 0.5004], ["O", 0.6552, 0.6118, 0.5992], ["O", 0.4911, 0.8886, 0.5045], ["O", 0.8243, 0.3692, 0.7988], ["O", 0.0004, 0.2369, 0.6583], ["O", 0.7715, 0.4819, 0.8647], ["O", 0.4614, 0.6354, 0.6273], ["O", 0.2317, 0.2672, 0.4705], ["O", 0.3104, 0.2185, 0.5483], ["Ba", 0.1725, 0.2678, 0.8558], ["O", 0.3919, 0.1493, 0.7497], ["O", 0.5342, 0.533, 0.6912], ["N", 0.3197, 0.7869, 0.4724], ["N", 0.2815, 0.2331, 0.9219], ["O", 0.1674, 0.8688, 0.5247], ["Ba", 0.7782, 0.7612, 0.8518], ["N", 0.6348, 0.7059, 0.7334], ["O", 0.8539, 0.1654, 0.4773], ["O", 0.8284, 0.5784, 0.7274], ["O", 0.3517, 0.3832, 0.9809], ["O", 0.5088, 0.242, 0.952], ["O", 0.6195, 0.1719, 0.5229], ["O", 0.7478, 0.5083, 0.5036], ["Nb", 0.0473, 0.1159, 0.7668], ["Nb", 0.6391, 0.6411, 0.9311], ["Nb", 0.8348, 0.3613, 0.8556], ["O", 0.4323, 0.4198, 0.9061], ["O", 0.1845, 0.1511, 0.769], ["N", 0.992, 0.9814, 0.5097], ["O", 0.0647, 0.7139, 0.7535], ["Nb", 0.9374, 0.2141, 0.7004], ["Ba", 0.3713, 0.6161, 0.8953], ["O", 0.5416, 0.413, 0.6277], ["Nb", 0.1015, 0.5326, 0.6505], ["O", 0.0742, 0.6054, 0.5418], ["N", 0.2857, 0.9744, 0.7044], ["Nb", 0.9563, 0.8666, 0.7902], ["O", 0.4442, 0.2985, 0.5017], ["N", 0.9805, 0.1922, 0.8041], ["O", 0.9882, 0.53, 0.6158], ["O", 0.8857, 0.8321, 0.984], ["O", 0.9225, 0.8678, 0.9018], ["O", 0.5961, 0.0676, 0.8565], ["Nb", 0.9948, 0.3385, 0.7873], ["O", 0.4545, 0.894, 0.8334], ["N", 0.0624, 0.5321, 0.7005], ["O", 0.1687, 0.6521, 0.6396], ["O", 0.9926, 0.7817, 0.828], ["O", 0.7259, 0.2611, 0.8537], ["Nb", 0.5676, 0.5502, 0.6381], ["O", 0.6898, 0.9296, 0.7195], ["O", 0.7661, 0.9898, 0.9477], ["O", 0.304, 0.8106, 0.9114], ["O", 0.7918, 0.7095, 0.4637], ["Nb", 0.1277, 0.0111, 0.5322], ["Ba", 0.8448, 0.706, 0.6257], ["Nb", 0.7741, 0.5603, 0.4594], ["N", 0.8337, 0.0385, 0.5796], ["N", 0.6249, 0.1018, 0.4476], ["Ba", 0.5224, 0.7176, 0.468], ["O", 0.3972, 0.1116, 0.823], ["O", 0.7126, 0.5762, 0.6654], ["O", 0.2672, 0.7713, 0.7924], ["Ba", 0.07, 0.5809, 0.8282], ["O", 0.2207, 0.5524, 0.949], ["O", 0.0957, 0.1729, 0.9815], ["O", 0.969, 0.4021, 0.5422]]}, "structure_after_r2scan": {"lattice_angstrom": [[12.697, 0.0, 0.0], [0.0, 12.697, 0.0], [0.0, 0.0, 38.097]], "sites_fractional": [["Ga", 0.0007, 0.9923, 0.4067], ["In", 0.1884, 0.2117, 0.4162], ["Ga", 0.9944, 0.5638, 0.4198], ["In", 0.221, 0.7169, 0.4308], ["Ga", 0.4951, 0.0765, 0.4292], ["In", 0.7519, 0.2063, 0.427], ["Ga", 0.547, 0.514, 0.3966], ["In", 0.7966, 0.8131, 0.4113], ["Sb", 0.0953, 0.3835, 0.3797], ["Sb", 0.371, 0.139, 0.3772], ["Sb", 0.1334, 0.8601, 0.3763], ["Sb", 0.3819, 0.6295, 0.3787], ["Sb", 0.6374, 0.348, 0.3733], ["Sb", 0.8789, 0.1259, 0.3713], ["Sb", 0.6011, 0.8881, 0.3834], ["Sb", 0.8819, 0.6481, 0.3696], ["Ga", 0.0005, 0.255, 0.3336], ["In", 0.2527, 0.9981, 0.3345], ["Ga", 0.0107, 0.7588, 0.331], ["In", 0.2466, 0.4937, 0.3372], ["Ga", 0.4983, 0.2518, 0.3325], ["In", 0.7394, 0.9943, 0.3349], ["Ga", 0.5056, 0.7545, 0.3362], ["In", 0.7514, 0.5003, 0.3334], ["Sb", 0.1164, 0.125, 0.2916], ["Sb", 0.3836, 0.375, 0.2916], ["Sb", 0.1164, 0.625, 0.2916], ["Sb", 0.3836, 0.875, 0.2916], ["Sb", 0.6164, 0.125, 0.2916], ["Sb", 0.8836, 0.375, 0.2916], ["Sb", 0.6164, 0.625, 0.2916], ["Sb", 0.8836, 0.875, 0.2916], ["Ga", 0.0, 0.0, 0.25], ["In", 0.25, 0.25, 0.25], ["Ga", 0.0, 0.5, 0.25], ["In", 0.25, 0.75, 0.25], ["Ga", 0.5, 0.0, 0.25], ["In", 0.75, 0.25, 0.25], ["Ga", 0.5, 0.5, 0.25], ["In", 0.75, 0.75, 0.25], ["Sb", 0.1164, 0.375, 0.2083], ["Sb", 0.3836, 0.125, 0.2083], ["Sb", 0.1164, 0.875, 0.2083], ["Sb", 0.3836, 0.625, 0.2083], ["Sb", 0.6164, 0.375, 0.2083], ["Sb", 0.8836, 0.125, 0.2083], ["Sb", 0.6164, 0.875, 0.2083], ["Sb", 0.8836, 0.625, 0.2083], ["Ga", 0.0, 0.25, 0.1666], ["In", 0.25, 0.0, 0.1666], ["Ga", 0.0, 0.75, 0.1666], ["In", 0.25, 0.5, 0.1666], ["Ga", 0.5, 0.25, 0.1666], ["In", 0.75, 0.0, 0.1666], ["Ga", 0.5, 0.75, 0.1666], ["In", 0.75, 0.5, 0.1666], ["Sb", 0.1164, 0.125, 0.125], ["Sb", 0.3836, 0.375, 0.125], ["Sb", 0.1164, 0.625, 0.125], ["Sb", 0.3836, 0.875, 0.125], ["Sb", 0.6164, 0.125, 0.125], ["Sb", 0.8836, 0.375, 0.125], ["Sb", 0.6164, 0.625, 0.125], ["Sb", 0.8836, 0.875, 0.125], ["Ga", 0.9989, 0.0021, 0.0853], ["In", 0.2521, 0.2507, 0.0823], ["Ga", 0.9991, 0.5018, 0.0847], ["In", 0.2489, 0.749, 0.0842], ["Ga", 0.503, 0.9967, 0.0829], ["In", 0.746, 0.2527, 0.0832], ["Ga", 0.4983, 0.5033, 0.0822], ["In", 0.7479, 0.7486, 0.0811], ["Sb", 0.1146, 0.3811, 0.0432], ["Sb", 0.3949, 0.1279, 0.0406], ["Sb", 0.112, 0.8766, 0.0438], ["Sb", 0.383, 0.6343, 0.0402], ["Sb", 0.615, 0.3767, 0.0393], ["Sb", 0.8803, 0.1194, 0.0444], ["Sb", 0.6066, 0.8678, 0.0378], ["Sb", 0.8808, 0.6128, 0.0404], ["Ga", 0.9897, 0.2539, 0.0073], ["In", 0.2733, 0.9762, 0.0078], ["Ga", 0.9824, 0.7611, 0.0056], ["In", 0.2529, 0.5014, 0.0019], ["Ga", 0.543, 0.2194, 0.9994], ["In", 0.7317, 0.0149, 0.0031], ["Ga", 0.472, 0.7647, 0.9923], ["In", 0.7762, 0.4611, 0.997], ["N", 0.087, 0.032, 0.578], ["Ba", 0.1594, 0.7672, 0.5782], ["Nb", 0.964, 0.5421, 0.5618], ["N", 0.4351, 0.1251, 0.472], ["N", 0.9989, 0.2801, 0.7404], ["Nb", 0.9478, 0.3711, 0.9338], ["Nb", 0.6243, 0.9191, 0.6773], ["Ba", 0.2806, 0.9695, 0.7849], ["N", 0.5074, 0.6829, 0.9543], ["O", 0.4396, 0.1298, 0.6825], ["O", 0.0543, 0.7256, 0.9642], ["Nb", 0.0884, 0.6191, 0.9336], ["O", 0.2991, 0.0023, 0.8859], ["Nb", 0.9946, 0.1255, 0.4768], ["Nb", 0.2158, 0.6872, 0.7535], ["N", 0.0584, 0.9628, 0.7712], ["Ba", 0.652, 0.9928, 0.5096], ["O", 0.2353, 0.0127, 0.9539], ["Ba", 0.1039, 0.4463, 0.4864], ["O", 0.9481, 0.7125, 0.6857], ["O", 0.635, 0.4425, 0.5534], ["Ba", 0.7878, 0.34, 0.5167], ["Nb", 0.3445, 0.9202, 0.9276], ["N", 0.8908, 0.5041, 0.4505], ["Ba", 0.4746, 0.725, 0.7923], ["O", 0.3379, 0.8121, 0.5514], ["O", 0.6593, 0.1495, 0.9862], ["O", 0.4278, 0.5344, 0.817], ["Nb", 0.4381, 0.0121, 0.8601], ["O", 0.3807, 0.8781, 0.978], ["Nb", 0.6774, 0.5797, 0.5511], ["Nb", 0.4055, 0.2339, 0.7931], ["Ba", 0.5076, 0.79, 0.5879], ["Nb", 0.3276, 0.8819, 0.5077], ["O", 0.066, 0.2966, 0.9262], ["Ba", 0.6759, 0.1541, 0.9171], ["O", 0.4769, 0.9449, 0.9083], ["O", 0.0956, 0.1754, 0.5089], ["O", 0.6628, 0.3227, 0.461], ["Ba", 0.1503, 0.2267, 0.6187], ["N", 0.8311, 0.6014, 0.5568], ["O", 0.1408, 0.3757, 0.7944], ["Ba", 0.1937, 0.3766, 0.7218], ["O", 0.6603, 0.8267, 0.7982], ["N", 0.2475, 0.5495, 0.7672], ["O", 0.6748, 0.4843, 0.7554], ["O", 0.9777, 0.3839, 0.8443], ["O", 0.8453, 0.9587, 0.8053], ["O", 0.9473, 0.8337, 0.5679], ["N", 0.6582, 0.0416, 0.6545], ["O", 0.8099, 0.6132, 0.8037], ["Nb", 0.3818, 0.319, 0.9401], ["N", 0.0998, 0.6201, 0.448], ["Nb", 0.558, 0.2332, 0.4802], ["Nb", 0.3706, 0.8591, 0.7054], ["Nb", 0.6843, 0.0619, 0.6038], ["O", 0.865, 0.7995, 0.7533], ["Ba", 0.4946, 0.3062, 0.5691], ["Nb", 0.9754, 0.6175, 0.72], ["O", 0.229, 0.4989, 0.8456], ["O", 0.3513, 0.3234, 0.8314], ["Nb", 0.1564, 0.1442, 0.9399], ["O", 0.9675, 0.5019, 0.7678], ["Nb", 0.8158, 0.8554, 0.9394], ["O", 0.6368, 0.5799, 0.427], ["Nb", 0.3056, 0.4616, 0.8055], ["O", 0.2335, 0.2077, 0.682], ["O", 0.9691, 0.0812, 0.7148], ["Ba", 0.6861, 0.1031, 0.8045], ["O", 0.4787, 0.8772, 0.6695], ["O", 0.5715, 0.5993, 0.8868], ["Nb", 0.665, 0.5757, 0.714], ["Nb", 0.32, 0.1186, 0.7074], ["O", 0.7872, 0.246, 0.6992], ["O", 0.842, 0.3166, 0.9038], ["O", 0.6013, 0.974, 0.5764], ["Ba", 0.0966, 0.89, 0.8831], ["O", 0.7041, 0.5233, 0.9529], ["N", 0.9012, 0.3469, 0.9796], ["O", 0.1108, 0.6721, 0.8904], ["O", 0.269, 0.0399, 0.5078], ["O", 0.9694, 0.912, 0.6365], ["O", 0.6375, 0.1993, 0.6024], ["N", 0.0716, 0.0996, 0.4344], ["O", 0.9116, 0.9073, 0.4332], ["Nb", 0.9519, 0.9615, 0.5913], ["Ba", 0.5522, 0.409, 0.852], ["O", 0.9769, 0.5201, 0.9287], ["Nb", 0.715, 0.8199, 0.754], ["Nb", 0.8154, 0.5019, 0.775], ["O", 0.5885, 0.6846, 0.5332], ["O", 0.1815, 0.4255, 0.6364], ["Ba", 0.0584, 0.8922, 0.6952], ["O", 0.352, 0.3513, 0.7667], ["Ba", 0.6039, 0.2494, 0.6691], ["O", 0.4377, 0.8773, 0.7471], ["N", 0.7227, 0.7521, 0.9227], ["O", 0.5443, 0.2539, 0.7981], ["N", 0.2864, 0.7364, 0.7125], ["Ba", 0.9817, 0.7865, 0.4927], ["O", 0.6896, 0.8212, 0.6519], ["O", 0.0883, 0.0943, 0.9017], ["Nb", 0.3201, 0.1961, 0.4984], ["O", 0.648, 0.6174, 0.6001], ["O", 0.4759, 0.8963, 0.502], ["O", 0.8358, 0.3635, 0.7965], ["O", 0.9922, 0.2549, 0.6584], ["O", 0.7528, 0.4709, 0.8564], ["O", 0.4603, 0.6379, 0.6332], ["O", 0.2358, 0.2733, 0.4664], ["O", 0.3094, 0.2237, 0.5459], ["Ba", 0.1672, 0.2754, 0.8604], ["O", 0.3901, 0.1364, 0.7537], ["O", 0.5429, 0.522, 0.694], ["N", 0.3093, 0.7845, 0.472], ["N", 0.2708, 0.2296, 0.9245], ["O", 0.1571, 0.8788, 0.5218], ["Ba", 0.7776, 0.7542, 0.8538], ["N", 0.6361, 0.7112, 0.7334], ["O", 0.8651, 0.1997, 0.4708], ["O", 0.8282, 0.5635, 0.7253], ["O", 0.3468, 0.3852, 0.9812], ["O", 0.5031, 0.239, 0.9514], ["O", 0.6227, 0.1949, 0.5216], ["O", 0.716, 0.5367, 0.4992], ["Nb", 0.0486, 0.1171, 0.7604], ["Nb", 0.6265, 0.6339, 0.9307], ["Nb", 0.8284, 0.3541, 0.8532], ["O", 0.417, 0.4118, 0.9053], ["O", 0.1872, 0.144, 0.7531], ["N", 0.9858, 0.0016, 0.5045], ["O", 0.0618, 0.7074, 0.7512], ["Nb", 0.9273, 0.2202, 0.6991], ["Ba", 0.3599, 0.6096, 0.8963], ["O", 0.5412, 0.4168, 0.6278], ["Nb", 0.1041, 0.5417, 0.6458], ["O", 0.064, 0.62, 0.538], ["N", 0.2712, 0.9724, 0.7038], ["Nb", 0.9501, 0.8748, 0.7891], ["O", 0.4384, 0.309, 0.4991], ["N", 0.0183, 0.1884, 0.8042], ["O", 0.9875, 0.5496, 0.6126], ["O", 0.8744, 0.8325, 0.9842], ["O", 0.9039, 0.8641, 0.9014], ["O", 0.5693, 0.0773, 0.8608], ["Nb", 0.0018, 0.3302, 0.7894], ["O", 0.4393, 0.899, 0.8318], ["N", 0.0682, 0.531, 0.6961], ["O", 0.1751, 0.6598, 0.6362], ["O", 0.991, 0.7952, 0.8277], ["O", 0.7328, 0.2445, 0.8486], ["Nb", 0.5683, 0.5521, 0.6409], ["O", 0.6803, 0.9383, 0.726], ["O", 0.7502, 0.9864, 0.9471], ["O", 0.2841, 0.8013, 0.9125], ["O", 0.7892, 0.725, 0.4606], ["Nb", 0.1183, 0.0226, 0.5294], ["Ba", 0.8377, 0.7132, 0.6253], ["Nb", 0.7652, 0.578, 0.4563], ["N", 0.8249, 0.0433, 0.5874], ["N", 0.6262, 0.1152, 0.4471], ["Ba", 0.5122, 0.7197, 0.4701], ["O", 0.371, 0.1118, 0.8261], ["O", 0.7106, 0.5864, 0.6664], ["O", 0.2605, 0.7652, 0.7913], ["Ba", 0.06, 0.5892, 0.8255], ["O", 0.2105, 0.5548, 0.9495], ["O", 0.0813, 0.1682, 0.9819], ["O", 0.9717, 0.4123, 0.5406]]}, "definitions": "The barrier for holes is the channel's valence edge less the insulator's, and that for electrons is the insulator's conduction edge less the channel's. By our own rule, the glass's valence edge passes over one filled level for every 20 anions, which in oxides usually puts it 0.2 to 0.7 eV under the highest, and with nitrogen can put it further. Its conduction edge passes over up to as many empty levels that are spread over fewer than ten atoms.", "notes_on_the_results": {"caveats": ["The channel has next to no gap in this calculation, and any that the real one has would lower the barrier for electrons."]}, "run_times": ["r²SCAN and HSE06 on the channel's crystal in our DFT code (8 atoms): 296 s on 16 vCPUs (Intel Xeon).", "melt, quench and vibrations of the glass with PET-MAD, 6 runs (96 atoms): 869 to 2,609 s each on 4 vCPUs (AMD EPYC, Intel Xeon).", "r²SCAN relaxation of the glass in our DFT code, 6 runs (96 atoms): 337 to 825 s each on 16 vCPUs (AMD EPYC, Intel Xeon).", "levels of the glass in our DFT code, once with HSE06 and twice with dielectric-dependent PBE0, 6 runs (96 atoms): 291 to 549 s each on 16 vCPUs (AMD EPYC).", "melt and quench of the insulator on the channel with PET-MAD, 10 runs (257 atoms): 1,080 to 1,314 s each on 16 vCPUs (AMD EPYC).", "r²SCAN relaxation of the stack in our DFT code, 10 runs (257 atoms): 516 to 877 s each on 16 vCPUs (AMD EPYC, Intel Xeon)."]}